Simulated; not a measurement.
{"formula": "Mg3In2Sn", "space_group": "Cmmm", "property": "optical response and colour of a metal", "method": {"name": "r²SCAN", "program": "dft", "known_error": "In our tests on 21 metals, its reflectance near 633 nm missed the measured one by 4 percentage points in the median, but by 19 to 28 in copper, TiN and AuAl₂, and in an earlier test by 38 in VN."}, "notes": ["The spectrum is that of independent particles, without local fields or spin–orbit coupling. The free electrons' damping isn't calculated, but taken as 0.1 eV. The transitions between bands are smeared by 0.1 eV, and their lifetimes, which would smooth peaks and dips, are left out.", "A reflectance is a flat surface's at normal incidence, and the colour is that of its mirror reflection in daylight. They and ε are means over polarisations. The film is free-standing and has that mean ε, and the sunlight is AM1.5G. The sphere is far smaller than the wavelength, and a value for a range is a mean over photon energy. The dip is the lowest clear local minimum from 390 to 750 nm, and its place is only rough.", "The lowest plasmon is taken as the first energy at which ε₁ rises through zero with an ε₂ under 2, or under 5 if that zero is sharp. The strongest peak of energy loss can lie far higher. Over 8 eV ε₁ often grazes zero, so the plasmon can be many eV wide, and another zero could have counted. Its energy hasn't been tested against measurement."], "caution": "The crystal's structure or ground state is in some doubt; see the notes after the results.", "structure": {"cell": {"a": 5.315, "b": 15.973, "c": 3.298}, "sites": [["Mg", "2a", 0, 0, 0], ["Mg", "4i", 0, 0.3379, 0], ["In", "4j", 0, 0.173, 0.5], ["Sn", "2c", 0.5, 0, 0.5]], "relaxed_in": "r²SCAN", "starting_structure": "a calculated one from the Alexandria database"}, "values": {"unscreened_plasma_energy_of_free_electrons_eV": 8.45, "least_unscreened_plasma_energy_over_polarisations_eV": 7.95, "polarisation_of_plasmon_and_onset": "along c", "lowest_plasmon_eV": 11.82, "interband_onset_eV": null, "reflectance_percent": {"450 nm": 82, "550 nm": 74, "633 nm": 74, "650 nm": 79}, "permittivity_at_633_nm": {"ε1": -15, "ε2": 14}, "dip_in_reflectance": {"wavelength_nm": 610, "reflectance_percent": 64}, "interband_ε2": {"0.5 eV": 171, "0.75 eV": 84, "1 eV": 28, "1.25 eV": 14, "1.5 eV": 8.8, "2 eV": 14, "3 eV": 7.8, "5 eV": 1.3}, "plasmonic_quality_−ε1/ε2_at_633_nm": 1.1, "colour_CIELAB": {"L*": 88, "a*": -2, "b*": -7, "C*": 7}, "sunlight_absorbed_by_an_opaque_piece_percent": 14, "daylight_through_a_10_nm_film_percent": 17, "width_of_hyperbolic_range_eV": 0.0, "absorption_of_a_small_sphere_in_water_um2_per_um3": {"400 to 700 nm": 7.9, "700 to 1350 nm": 0.9}, "mean_interband_ε2_from_800_to_2500_nm": 52}, "ground_state": {"method": "r²SCAN", "program": "dft", "energy_above_hull_meV_per_atom": 96, "magnetic_order": "none"}, "notes_on_the_results": {"notes": ["The free electrons' plasma energy is 8.45 eV (8.1 along a, 7.9 along b and 9.2 along c). The plasmon is given for light polarised along c, where the crystal conducts best. That polarisation's ε₁ first rises through zero at 2.08 eV, but with an ε₂ of 14 that is too damped to count as a plasmon. The lowest zero that is sharp, or has little loss, is the plasmon at 11.82 eV.", "Up to 8 eV, the mean ε₂ of the transitions between bands has a local peak of 23 at 2.2 eV. For light polarised along c, the ε₂ of the transitions between bands is already over 1 at 0.3 eV, the lowest energy that is looked at, so no onset is given. A clear window, in which it stays under 1 just above the plasmon, is looked for only where the plasmon lies under 5 eV.", "Between 0.5 and 5 eV, a small sphere of it in water absorbs with its most prominent peak at 2.00 eV, where its cross-section for each volume is 14 μm² per μm³ and ε is −5.5 + 7.1i for the polarisation that absorbs most. By 5 eV that cross-section has risen further, to 100. The sphere's plasmon needs ε₁ near −3.5 and a small ε₂.", "From 2.08 eV to 2.15 eV, ε₁ is negative for one polarisation and positive for another. But to count as hyperbolic it has to be larger in size than ε₂ in both, and no such range is 0.05 eV wide. Within that stretch it comes nearest at 2.12 eV, where ε is −20 + 23i along a, −18 + 23i along b and 0.94 + 20i along c.", "The remaining notes are on the crystal's structure and ground state.", "Another structure of this formula, one from Alexandria in space group P4/mmm, lies 27 meV per atom below the crystal."]}, "run_times": {"this_property": ["r²SCAN single point with independent-particle optics (6 atoms, 432 k-points, 216-point k-mesh for the optics, 77 bands, k·p interpolation between the k-points): 81 s on 4 vCPUs (Intel Xeon)."]}}